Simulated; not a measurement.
{"formula": "Tm4N2S3", "space_group": "C2/m", "property": "refractive index and optical absorption", "method": {"name": "r²SCAN by independent particles, moved to HSE06's gap, without excitons, local fields, phonons or spin–orbit coupling", "program": "our DFT code", "known_error": "We have no test with 4f electrons held in the core, and in our tests on 54 other crystals with direct gaps over 1.2 eV, it missed the refractive index measured below the gap by 3% on average."}, "notes": ["The 4f electrons of Tm are held in the core, so every transition from or to them is missing, and the real crystal can absorb light below these onsets.", "The onsets share the error of HSE06's gap. In our tests on six semiconductors with 4f electrons in the core, HSE06's gap was narrower than the measured one, mostly an edge of absorption, by 0.35 eV on average and by up to 0.6.", "Coordinates of k are in the reciprocal axes of the conventional cell.", "The remaining notes are on the crystal's structure and ground state.", "Tm is calculated as trivalent, with its 4f electrons held in the core, so their moment and levels are left out. Its PAW file is pslibrary's, regenerated with an added f projector that was set by agreement with VASP.", "Tm's empty 4f level may really lie below the conduction band, and narrow the gap.", "The gap in r²SCAN is typically 20 to 30% too narrow, by our tests."], "caution": "The crystal's structure or ground state is in some doubt; see the notes after the results.", "values": {"refractive_index_at_long_wavelengths": 2.39, "electronic_permittivity": 5.71, "refractive_index_at_589_nm": 2.51, "refractive_index_at_589_nm_by_polarisation": {"at 50° from c": 2.47, "at 12° from a": 2.53, "along b": 2.54}, "birefringence_at_long_wavelengths": 0.053, "birefringence_at_589_nm": 0.069, "abbe_number": null, "onset_of_direct_absorption_at_1_per_μm_eV": 3.34, "onset_above_band_gap_eV": 0.96, "onset_of_direct_absorption_at_10_per_μm_eV": 3.66, "direct_absorption_at_589_nm_per_μm": 0, "efficiency_of_an_ideal_solar_cell_0.5_μm_thick_by_direct_absorption_percent": 3.9}, "structure": {"cell": {"a": 12.671, "b": 3.75, "c": 9.663, "beta": 128.07}, "sites": [["Tm", "4i", 0.2385, 0, 0.3518], ["Tm", "4i", 0.4369, 0, 0.1467], ["N", "4i", 0.3573, 0, 0.6379], ["S", "2a", 0, 0, 0], ["S", "4i", 0.1741, 0, 0.7833]], "relaxed_in": "r²SCAN", "starting_structure": "a calculated one, made by putting other elements into a structure from the Materials Project or the Crystallography Open Database and relaxing it with the learned potential PET-OMat"}, "ground_state": {"method": "r²SCAN", "program": "our DFT code", "energy_above_hull_meV_per_atom": 0, "magnetic_order_without_4f_moments": "none"}, "notes_on_the_results": {"notes": ["Every transition is moved up by 0.60 eV, which makes the least direct gap 2.44 eV, as in HSE06. The band gap in HSE06 is 2.38 eV, and without phonons nothing is absorbed between the two.", "The transition across r²SCAN's least direct gap, at the zone-boundary point k = (1, 0, −0.5), is weak: its Kane energy 2|p|²/m is 0.12 eV, as a mean over polarisations. The first transition at that point whose mean Kane energy is 1 eV or more lies 1.71 eV higher.", "Direct absorption that is under 1 per μm, but can still matter in a thick piece, begins at the least direct gap of 2.44 eV.", "Some polarisation reaches 1 per μm at 3.32 eV, and at 3.66 eV all of them do, a spread of 0.34 eV. The first polarisation lies at 26° from a and the last at 58° from c, 84° apart.", "Up to 9 eV, the mean ε₂, smoothed by 0.1 eV, has peaks of 8.4 at 6.0 eV and 7.9 at 7.0 eV.", "The mean index rises by 0.1053 from 656 to 486 nm, for an Abbe number of 14.4, which doesn't count, since the crystal absorbs at or near those wavelengths.", "Sunlight (AM1.5G) offers 7.7 mA/cm² above the band gap of 2.38 eV, of which a film 500 nm thick on a mirror, with no reflection at its front, absorbs 2.1 by direct transitions. With only the radiative loss of a perfect absorber with that gap, a film's efficiency would be 3.9%.", "The remaining notes are on the crystal's structure and ground state.", "Learned potentials relaxed some other structures of this formula and put them higher, and DFT didn't calculate them, so one may still be lower."]}, "run_times": {"this_property": ["Our DFT code, HSE06 single point with band energies (9 atoms, 60 k-points, bands at 3 k-points): 72 s on 16 vCPUs (AMD EPYC).", "Our DFT code, r²SCAN single point with independent-particle optics (9 atoms, 108 k-points, 92 bands, k·p interpolation between the k-points): 29 s on 4 vCPUs (AMD EPYC).", "Our DFT code, r²SCAN single point with independent-particle optics (9 atoms, 108 k-points, 1 k-point for the optics, 35 empty bands): 9 s on 4 vCPUs (AMD EPYC).", "Together these used 22 vCPU-minutes."]}}